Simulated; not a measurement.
{"formula": "Ba3SbN", "space_group": "P6_3/mmc", "property": "point defect", "of": {"defect": "interstitial Ba"}, "method": {"name": "HSE06 supercell at one k-point, with the atoms held where r²SCAN+rVV10 left them after a search in PBEsol, and corrected for its size", "program": "VASP 6.6.1, with our DFT code for the band gap and the permittivities, and pydefect 0.10.1 for the correction"}, "notes": ["Charges from +2 to −2 were calculated, in a supercell of 50 atoms whose images lie 10.0 Å apart. There, at one mean-value k-point, away from Γ, VASP relaxed 14 defect structures with PBEsol, and then, with r²SCAN+rVV10, the best at each charge that the defect held. A relaxation stops, often at its first step in the second functional, once it is predicted to gain under 4 meV more in the first or 8 meV in the second, and that gain is counted. One that runs out of steps may have up to 50 meV left. The size correction (after Kumagai and Oba) uses a static permittivity of 25 to 49 by axis.", "A charge more negative than 0 would be unusual for this defect, and isn't counted.", "Only its likeliest places were calculated, so a lower one may have been missed. Only the nearest neighbours are listed, so longer bonds may be left out.", "The remaining notes are on the crystal's structure and ground state.", "Without spin–orbit coupling, a narrow gap in r²SCAN+rVV10 of a compound of Sb, Te, Hg or Tl can be too wide as well as too narrow."], "caution": "Some of these results are doubtful; see the notes after them.", "structure": {"cell": {"a": 7.529, "c": 6.627}, "sites": [["Ba", "6h", 0.8396, 0.6792, 0.25], ["Sb", "2c", "1/3", "2/3", 0.25], ["N", "2a", 0, 0, 0]], "relaxed_in": "r²SCAN+rVV10", "starting_structure": "a calculated one from the Materials Project"}, "values": {"host_band_gap_eV": 1.43, "stable_charges": [2, 1], "further_charges_may_be_stable": true, "transition_levels": [{"charges": "+2/+1", "above_valence_band_eV": 0.73, "below_conduction_band_eV": 0.7}]}, "ground_state": {"method": "r²SCAN+rVV10", "program": "our DFT code", "energy_above_hull_meV_per_atom": 0, "magnetic_order": "none"}, "notes_on_the_results": {"notes": ["VASP then ran HSE06 on six of the defect's structures and on the perfect cell, with the atoms held. Those are the states that were stable in r²SCAN or might become so, and the hybrid hasn't tested any other charge. The valence-band top is the perfect cell's highest level, moved by r²SCAN's step from its k-point to the true top, and the gap of 1.4 eV is HSE06's by our DFT code. These values leave out spin–orbit coupling, which narrows the ground state's gap by 0.09 eV.", "The study in r²SCAN has these doubts. At a charge of −1, but for the move of the conduction-band bottom to HSE06's, electrons are bound hardly more deeply than in the perfect crystal, if at all, and may lie on the host. So that charge isn't counted. Whether a charge more negative than +1 is stable isn't known, since that turns on an energy that this method can't give. The hybrid ran only on its structures, so a level beside a charge of −1 isn't settled here either.", "At a charge of 0 it was run only without spin, between two states that have spin. So a lower state there may have been missed, and the level that skips it isn't settled.", "As the Fermi level rises through the gap, the defect's charge seems to go from +2 to +1, then −1. (+2/+1) lies 0.73 eV above the valence-band top and 0.70 eV below the conduction-band bottom. (+1/−1) isn't settled, and came out 1.38 eV above the valence-band top and 0.05 eV below the conduction-band bottom. It takes more than one electron at once, but there the charge 0 lies 0.01 eV higher, so near that a negative U isn't shown.", "Counting from the valence-band top, the study from r²SCAN+rVV10's energies, in the same gap, has (+2/+1) at 0.69 eV; (+1/−1) at 1.32 eV. Not all of that study's levels are settled.", "At a charge of +2, it has 1 N at 2.45 Å and 2 Sb at 3.24 Å, and one N atom has moved 0.8 Å towards it. At a charge of +1, with one unpaired electron and 36% of the atoms' spin on one Ba, it has 1 N at 2.52 Å and 2 Sb at 3.25 Å, and 2 Ba atoms have moved 0.8 Å away from it. At a charge of −1, with one unpaired electron and 49% of the atoms' spin on three Ba, it has 1 N at 2.63 Å and 2 Sb at 3.35 Å, and 2 Ba atoms have moved 1.0 to 1.1 Å away from it.", "At a charge of −1 the defect has more electrons than its kind usually holds. The extra electrons may be trapped on the host's atoms beside it, and no run shows whether they would be lower if trapped far away.", "The remaining notes are on the crystal's structure and ground state.", "Learned potentials relaxed some other structures of this formula and put them higher, and DFT didn't calculate them, so one may still be lower."], "on_the_method": {"known_error": "This sort of defect wasn't checked systematically, but donors' levels deeper than 0.1 eV were 0.3 eV from measured ones on average, and anion vacancies' 0.5 eV."}}, "run_times": {"this_property": ["Our DFT code, r²SCAN single point, 2 runs (10 atoms): 8 s (36 k-points) and 11 s (150 k-points) on 4 vCPUs.", "Our DFT code, r²SCAN single point with band energies, 2 runs (10 atoms, 36 k-points): 10 s (bands at 3 k-points) and 16 s (bands at 40 k-points) on 4 vCPUs (AMD EPYC).", "Our DFT code, HSE06 single point with band energies (10 atoms, 4×4×4 k-mesh, bands at 2 k-points): 89 s on 16 vCPUs (AMD EPYC).", "Our DFT code, r²SCAN single point with band energies (10 atoms, 80 k-points, bands at 4 k-points): 9 s on 4 vCPUs (AMD EPYC).", "Our DFT code, r²SCAN DFPT Γ-point phonons, permittivity and Born charges with their ground state (10 atoms, 80 k-points, 252-point k-mesh for the density and further k-points of its own for the field's response): 62 s on 16 vCPUs (AMD EPYC).", "pydefect, finite-size charge corrections, 27 runs: 2 to 7 s each on 4 vCPUs, summing to 73 s.", "Its runs, timed or not, include those on the perfect crystal, and the semilocal search for the defect's structures."]}}